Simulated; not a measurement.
{"formula": "DySBr", "space_group": "Pmmn", "property": "band gap under pressure", "method": {"name": "r²SCAN+rVV10, from cells of slightly less and more volume with the shape and atoms relaxed, at 0 K", "program": "our DFT code", "known_error": "In our tests of r²SCAN on nine mostly stiff crystals without moments, the gap's dE/d ln V was on average 1.0 eV from the measured one and its dE/dP 7 meV per GPa, though a soft crystal's error per GPa can be many times that; none of those tests used our PAW files with 4f in the core."}, "notes": ["Its molecules, chains or layers are only weakly bound to one another, so the modulus, and any slope per GPa, is rough.", "With 4f held in the core, the band edges are those of the other electrons, and the real crystal may have a 4f level between them.", "The remaining notes are on the crystal's structure and ground state.", "Dy is calculated as trivalent, with its 4f electrons held in the core, so their moment and levels are left out. Its PAW file is pslibrary's, regenerated with an added f projector that was set by agreement with VASP.", "The gap in r²SCAN+rVV10 is usually too narrow, but the 4f levels that are left out, above all Pr's and Tb's, can really lie inside a wide gap, and make the real one narrower still."], "values": {"gap_slope_with_pressure_meV_per_GPa": -67.0, "gap_slope_with_log_volume_eV": 1.21, "least_direct_gap_slope_with_log_volume_eV": 1.21, "hydrostatic_bulk_modulus_GPa": 18.1}, "structure": {"origin_choice": 2, "cell": {"a": 4.049, "b": 5.351, "c": 7.995}, "sites": [["Dy", "2a", 0.25, 0.25, 0.1414], ["S", "2b", 0.25, 0.75, 0.0886], ["Br", "2b", 0.25, 0.75, 0.6163]], "relaxed_in": "r²SCAN+rVV10", "starting_structure": "a calculated one from the Materials Project"}, "ground_state": {"method": "r²SCAN+rVV10", "program": "our DFT code", "energy_above_hull_meV_per_atom": 0, "band_gap_eV": 3.14, "magnetic_order_without_4f_moments": "none"}, "notes_on_the_results": {"notes": ["With 2% less and more volume (steps of 0.02 in ln V), and the shape and atoms relaxed, the pressure changes by +0.41 and −0.32 GPa, which is a bulk modulus of 18.1 GPa. Each 1% of volume changes a by 0.07%, b by 0.03% and c by 0.90%.", "The r²SCAN+rVV10 gap changes by −24 meV when squeezed and by +25 meV when stretched, so dE/d ln V is 1.21 eV and dE/dP is −67.0 meV per GPa.", "The gap stays direct, so the least direct gap has nearly the same slope."]}, "run_times": {"this_property": ["Our DFT code, r²SCAN+rVV10 relaxation in a fixed cell, 6 runs (6 atoms, 240 k-points): from 7 s (2 steps) to 13 s (4 steps) on 16 vCPUs (AMD EPYC), summing to 60 s.", "Our DFT code, r²SCAN+rVV10 single point with band energies, 3 runs (6 atoms, 48 k-points, bands at 58 k-points): 9 to 10 s each on 4 vCPUs (AMD EPYC), summing to 29 s.", "Together these used 18 vCPU-minutes."]}}